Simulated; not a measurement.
{"formula": "Mg4Pt7Ga6", "space_group": "Im-3m", "property": "orbital make-up of the electronic states", "method": {"name": "r²SCAN, with Löwdin's projections of the states", "program": "our DFT code", "known_error": "In our tests on 61 crystals, our DFT code and VASP agreed within 0.05 eV on a centre and 1 point on a share nine times in ten, but another choice of orbitals often changes a share by 10 to 60% of itself, and typically moves a centre by 0.1 eV, or by 0.3 for an early metal's d and 0.7 for a metal's p."}, "notes": ["Our DFT code projects the states on free atoms' orbitals, made orthogonal by Löwdin's method, and our own script averages over energy, so counts and shares are approximate.", "A shell's centre is the mean energy of the middle 80% of its filled states, over all its element's atoms, and its marks are the means around their 10% and 90% points. Its count includes its share of the bonds, so a formally empty shell has one too.", "Energies are from the Fermi level, and states are counted down to −12 eV, or −17 for Ga 4s and Ga 4p. A shell may have gaps between its marks, so its centre is a mean and needn't be a level. Weight in a distant band can pull a mark far out, and the centre too.", "Densities of states are of both spins, and are converged to about 5%, except beside narrow peaks and in dips. Those at the Fermi level are averaged over about 0.1 eV, so beside a steep edge they take in its tail.", "The rest of the states lies in shells that aren't named, such as most elements' outer s, or in no orbital, as between the atoms. Most metals' empty p shells aren't projected on, so their neighbours' counts and shares take in part of that weight.", "These states are calculated without spin–orbit coupling, which would split Pt 5d."], "structure": {"cell": {"a": 8.188}, "sites": [["Mg", "8c", 0.25, 0.25, 0.25], ["Pt", "2a", 0, 0, 0], ["Pt", "12d", 0.25, 0, 0.5], ["Ga", "12e", 0.3094, 0, 0]], "relaxed_in": "r²SCAN", "starting_structure": "a calculated one from the Alexandria database"}, "values": {"filled_shells": {"Pt 5d": {"electrons_per_atom": 9.1, "centre_eV": -3.48, "lower_mark_eV": -5.5, "upper_mark_eV": -1.6}, "Ga 4s": {"electrons_per_atom": 1.3, "centre_eV": -6.76, "lower_mark_eV": -9.5, "upper_mark_eV": -1.6}, "Ga 4p": {"electrons_per_atom": 2.5, "centre_eV": -3.56, "lower_mark_eV": -7.3, "upper_mark_eV": -0.6}}, "states_at_the_fermi_level_per_eV_per_atom": 0.34, "mean_states_per_eV_per_atom_in_ranges_from_the_fermi_level": {"−1.5 to 0 eV": 0.45, "−0.3 to 0 eV": 0.34, "0 to 0.3 eV": 0.3, "0 to 1.5 eV": 0.21}, "shares_at_the_fermi_level_percent": {"Ga 4p": 46, "Pt 5d": 20, "Ga 4s": 7, "the rest": 26}, "states_at_the_fermi_level_per_eV_per_atom_of_its_element": {"Pt 5d": 0.17, "Ga 4s": 0.07, "Ga 4p": 0.44}}, "ground_state": {"method": "r²SCAN", "program": "our DFT code", "energy_above_hull_meV_per_atom": 3, "magnetic_order": "none"}, "notes_on_the_results": {"notes": ["Within 1.5 eV of the Fermi level the density of states, per eV and atom and averaged over about 0.1 eV, is highest (0.71) at the lower end of that range. Within 1.5 eV of the Fermi level it is lowest (0.10) at the upper end of that range."]}, "run_times": {"this_property": ["Our DFT code, r²SCAN single point with density of states (17 atoms, 6×6×6 k-mesh, 12×12×12 k-mesh for the density of states): 24 s on 16 vCPUs (AMD EPYC)."]}}